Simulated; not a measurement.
{"fragment": "CH2C(C)NH2", "formula": "C3H4N", "face": "β-Mo₂N(001)", "about": "Part of a network of reactions for the thermal atomic layer deposition of Mo2N on itself. The slab was cut from the crystal at rev-vdW-DF2's lattice (a = 4.244, c = 7.987 Å), and is 10.3 Å thick, with its lowest 67% of atoms held and Mo and N outermost. In rev-vdW-DF2 it had the lowest surface energy of 12 endings with the film's own formula, of 8 low-index faces that aren't polar, each in its smallest cell. In rev-vdW-DF2's tests of this slab with Cl, CO and an adatom, a finer k-mesh than the energies' moved an energy of adsorption by up to 0.03 eV (1.3%), a wider cell (where the site was the same) by 0.01 eV (0.4%), and more held layers by 0.01 eV (0.6%), where the percentages are of those energies' mean size. In rev-vdW-DF2 3.5% of the bulk crystal's phonon modes are imaginary, down to 125i cm⁻¹, so it may distort, though this slab didn't. By that functional's static energies this ending would take up more N wherever the film is stable, so a lone fragment here binds to a face that would probably be partly covered. Vibrations are taken on a rigid slab, so by the reduced mass the stretch of a bond to one of its N, other than H's, can be a quarter or more too low. The film is taken to be this form of the crystal, though it may grow in another, or be amorphous.", "method": "Plane-wave PAW DFT. rev-vdW-DF2 made the structures and vibrations, from starts that learned potentials proposed, and r²SCAN+rVV10, optB88-vdW and RPBE are single points on those structures. optB88-vdW is close kin to rev-vdW-DF2, so their agreement shows little, and RPBE has no dispersion, so it binds large fragments too weakly. A star marks what is adsorbed. Each fragment is alone in its cell on a clean face, where a film that grows is crowded and rough. Energies are electronic, with no zero-point energy unless they say so. The slab is Mo72N36, with its lowest 72 atoms held, in a cell of 1.08 nm² by 25 Å, with a dipole correction. Its k-mesh is 2×2 shifted for structures and 3×3 shifted for energies, which are extrapolated from a Gaussian smearing of 0.2 eV. Each energy had a search for lower electronic states. rev-vdW-DF2's also tested for a magnet, and the other methods have spin only where it found one. Free molecules and solids were relaxed in rev-vdW-DF2 too, in cells and meshes of their own, and each method has one cutoff for them and the slab. Atoms count as bonded within 1.22 times the sum of their covalent radii plus 0.1 Å, and hollows of different stacking aren't told apart. Wavenumbers are with the slab held still, so by the reduced mass the stretch of a bond to one of its atoms is too low, by up to about half where that atom is much the lighter.", "search": "The learned potential PET-MAD relaxed 112 starts, which were made by docking it at random sites. It then tried 64 changes to the lowest. Another learned potential relaxed 144 more starts. DFT relaxed 2 of the proposed structures.", "known_errors": ["Against 9 binding energies of H, O and small molecules on Ru, Rh and Ir, derived from measurements, the mean absolute error was 0.33 eV (29% of the mean size) in rev-vdW-DF2, 0.49 (43%) in r²SCAN+rVV10, 0.33 (29%) in optB88-vdW and 0.29 (25%) in RPBE. In rev-vdW-DF2, all of them were too strong. RPBE's error is mostly that of NH₃ and two alkanes, which it binds too weakly or not at all. In rev-vdW-DF2, 7 differences between them of over 0.2 eV (0.61 on average) were 25% off, and 100% had the right sign. So rev-vdW-DF2 missed our pass mark (0.2 eV and 25%, with differences under 50% off and 85% right in sign). Trends between faces are barely tested. No measured case had a halogen, a precursor or a large ligand, or was on Mo or a compound.", "A random 75 early fragments were searched again, about three times as hard and from another seed. In rev-vdW-DF2 that found a state over 0.1 eV lower (3% of a mean formation energy) in 6 of them, by at most 0.8 eV. The larger ones among them had had about 50 to 65 starts on PET-MAD, where later ones have 112."], "first_starts_that_became_something_else_on_PET-MAD": {"CCH2CNH2*": 1, "cyclo[C(NH2)CCH2]*": 1}, "formation_energy_eV": {"reaction": "3 CH4(g) + NH3(g) → CH2C(C)NH2* + 5.5 H2(g)", "rev-vdW-DF2": 1.77, "r²SCAN+rVV10": 2.1, "optB88-vdW": 1.81, "RPBE": 3.45, "range": "1.68 eV, 74% of their mean size (0.33 eV without RPBE)", "signs": "agree"}, "in_rev-vdW-DF2": {"bonded": "C to 3 Mo; C to 1 Mo (×2); N to 1 Mo", "bonds_to_the_slab_Å": {"C1–Mo(s)": [2.06, 2.17, 2.46], "C2–Mo(s)": [2.34], "C3–Mo(s)": [2.28], "N6–Mo(s)": [2.24]}, "own_bonds_Å": {"C1–C2": 1.42, "C2–C3": 1.43, "C3–H4": 1.09, "C3–H5": 1.09, "C2–N6": 1.46, "N6–H7": 1.02, "N6–H8": 1.02}, "bader_charge_e": -1.02, "bader_charges_e": {"C1": -0.73, "C2": 0.14, "C3": -0.22, "H4": 0.01, "H5": 0.05, "N6": -1.04, "H7": 0.38, "H8": 0.39}, "work_function_eV": {"clean": 4.15, "with_it": 3.69}, "d_band_centre_of_the_bonded_atoms_when_clean_eV": -0.3, "largest_move_of_a_slab_atom_Å": 0.18, "wavenumbers_cm-1": "170 183 224 290 346 373 473 560 574 619 668 813 840 941 987 1095 1224 1366 1421 1543 3022 3106 3344 3431", "poses_and_their_eV_above_it_on_the_structures_mesh": [["C to 3 Mo; C to 1 Mo (×2); N to 1 Mo", 0.0], ["C to 4 Mo; C to 2 Mo; C to 1 Mo; N to 1 Mo", 0.06]], "structure_Å": "C1 0.00 0.00 0.95; C2 1.18 -0.02 1.73; C3 1.87 -1.21 2.12; H4 2.82 -1.11 2.66; H5 1.25 -2.06 2.42; N6 1.82 1.29 1.89; H7 2.70 1.26 2.41; H8 1.17 1.96 2.32; Mo(s) -1.07 -1.26 -0.27; Mo(s) 1.82 -1.24 -0.16; Mo(s) -0.99 1.54 -0.22; Mo(s) 1.92 1.66 -0.32"}, "doubts": ["Some of these results are doubtful; see the notes after them."], "notes_on_the_results": {"doubts": ["It had the program's warning on its electronic state: density in vacuum."]}, "run_times": ["a search for a fragment's poses with the learned potential PET-MAD (116 atoms): 668 s on 16 vCPUs (AMD EPYC).", "relaxations with a learned potential, and not DFT (116 atoms): 18 s on one shared H100.", "rev-vdW-DF2 relaxation of a slab, 3 runs (108 to 116 atoms): 56 to 185 s each on 16 vCPUs (AMD EPYC, Intel Xeon).", "rev-vdW-DF2 single point on a slab, with a search for lower electronic states, 4 runs (108 to 116 atoms): 35 to 844 s each on 16 vCPUs (AMD EPYC, Intel Xeon).", "r²SCAN+rVV10 single point on a slab, with a search for lower electronic states, 2 runs (108 to 116 atoms): 332 to 370 s each on 16 vCPUs (Intel Xeon).", "optB88-vdW single point on a slab, with a search for lower electronic states, 2 runs (108 to 116 atoms): 196 to 247 s each on 16 vCPUs (Intel Xeon).", "RPBE single point on a slab, with a search for lower electronic states, 2 runs (108 to 116 atoms): 52 to 180 s each on 16 vCPUs (AMD EPYC, Intel Xeon).", "rev-vdW-DF2 force constants of an adsorbate by finite differences in the DFT code, 2 runs (116 atoms): 578 to 731 s each on 16 vCPUs (AMD EPYC, Intel Xeon)."]}